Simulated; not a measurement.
{"formula": "Mg3V2O8", "space_group": "Cmce", "property": "electronic permittivity and Born charges", "method": {"name": "HSE06 perturbation theory, with the ions held, on the structure from r²SCAN", "program": "dft", "known_error": "In our tests of HSE06 on 19 crystals without moments, the electronic permittivity was typically 2% from the measured one, and at worst 35% too low."}, "notes": ["The indices and the reflectance, at normal incidence, hold well below the gap and above the vibrations, and the polarisability is by Clausius and Mossotti's relation. A single permittivity is a mean over directions, and the single index and the reflectance follow from the mean electronic permittivity. The principal indices are listed lowest first, and the birefringence is their spread.", "Tensors have x along a and y in the plane of a and b, and a Born tensor is that of the atom at its site's listed position, with a row for each direction of the field. An element's sites are numbered in the structure's order.", "The structure's stability wasn't tested in HSE06.", "The remaining notes are on the crystal's structure and ground state.", "In our tests on thirteen oxides of pentavalent V, the gap in r²SCAN was from 13% narrower than the measured one to 30% wider, and more often wider."], "caution": "The crystal's structure or ground state is in some doubt; see the notes after the results.", "structure": {"cell": {"a": 6.031, "b": 11.438, "c": 8.29}, "sites": [["Mg", "4a", 0, 0, 0], ["Mg", "8e", 0.25, 0.1357, 0.25], ["V", "8f", 0, 0.1203, 0.6198], ["O", "8f", 0, 0.0025, 0.2459], ["O", "8f", 0, 0.2481, 0.7264], ["O", "16g", 0.2286, 0.1176, 0.5011]], "relaxed_in": "r²SCAN", "starting_structure": "a calculated one from the Materials Project"}, "values": {"electronic_permittivity": 3.43, "refractive_index": 1.85, "principal_refractive_indices": [1.844, 1.854, 1.857], "birefringence": 0.014, "reflectance_below_the_gap": 0.089, "electronic_polarisability_Å3_per_formula_unit": 15.3, "electronic_permittivity_tensor": [[3.4, 0, 0], [0, 3.45, 0], [0, 0, 3.44]], "born_charges_e": [{"site": "Mg1", "mean": 2.54, "tensor": [[3.22, 0, 0], [0, 1.92, -0.47], [0, -0.68, 2.47]]}, {"site": "Mg2", "mean": 2.49, "tensor": [[2.05, 0, -0.68], [0, 2.9, 0], [0, 0, 2.51]]}, {"site": "V", "mean": 3.63, "tensor": [[3.54, 0, 0], [0, 3.67, 0.09], [0, 0.08, 3.69]]}, {"site": "O1", "mean": -2.04, "tensor": [[-1.33, 0, 0], [0, -2.57, 1.0], [0, 1.19, -2.21]]}, {"site": "O2", "mean": -1.85, "tensor": [[-1.15, 0, 0], [0, -2.9, -0.92], [0, -1.15, -1.51]]}, {"site": "O3", "mean": -1.75, "tensor": [[-2.36, 0.09, 1.09], [0.16, -1.03, -0.02], [0.98, -0.15, -1.86]]}]}, "ground_state": {"method": "r²SCAN", "program": "dft", "energy_above_hull_meV_per_atom": 0, "magnetic_order": "none"}, "notes_on_the_results": {"notes": ["The remaining notes are on the crystal's structure and ground state.", "Learned potentials relaxed some other structures of this formula and put them higher, and DFT didn't calculate them, so one may still be lower."]}, "run_times": {"this_property": ["HSE06 single point (26 atoms, 12 k-points): 28 s on 16 vCPUs (AMD EPYC).", "HSE06 DFPT permittivity and Born charges with their ground state (26 atoms, 12 k-points): 7.0 min on 16 vCPUs (Intel Xeon).", "Together these used 2.0 vCPU-hours."]}}